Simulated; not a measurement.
{"formula": "SrBiO2(NO3)", "space_group": "Cm", "property": "piezoelectric response", "method": {"name": "r²SCAN, from the Berry phases and stresses of strained cells, the Born charges and the vibrations at Γ, at 0 K", "program": "dft", "known_error": "In our tests of r²SCAN on three crystals like wurtzite, d₃₃ was 2 to 20% from the measured one, and a soft crystal's coefficients, or those whose electrons' and atoms' parts largely cancel, can be much further off."}, "notes": ["The coefficients are the independent ones of one domain, in Voigt's notation, with x along a and y in the plane of a and b. e is for a held strain, and d for a free crystal. Both change sign in the inverted crystal.", "The values leave out spin–orbit coupling."], "caution": "Some of these results are doubtful; see the notes after them.", "values": {"largest_longitudinal_e_C_per_m2": 0.21, "largest_longitudinal_d_pC_per_N": 2.2, "largest_shear_d_pC_per_N": 4.2, "size_of_hydrostatic_d_pC_per_N": 2.3, "largest_longitudinal_g_mV_m_per_N": 24.8, "largest_thickness_coupling_k2_percent": 0.6, "largest_shear_thickness_coupling_k2_percent": 0.7, "largest_clamped_film_e31f_C_per_m2": 0.15, "largest_harvesting_figure_GPa": 0.19, "e_C_per_m2": {"e11": -0.1, "e12": 0.03, "e13": 0.13, "e15": 0.05, "e24": -0.03, "e26": -0.04, "e31": -0.01, "e32": 0.11, "e33": 0.19, "e35": 0.02}, "d_pC_per_N": {"d11": -1.1, "d12": 0.1, "d13": 1.5, "d15": 2.5, "d24": -1.5, "d26": -2.3, "d31": -0.7, "d32": 1.3, "d33": 1.6, "d35": 0.7}, "elastic_constants_GPa": {"C11": 116, "C12": 26.5, "C13": 23.0, "C22": 62.0, "C23": 33.7, "C33": 99.5, "C44": 19.6, "C55": 17.1, "C66": 19.5, "C15": -3.5, "C25": 0.1, "C35": 1.6, "C46": -0.7}}, "structure": {"cell": {"a": 5.688, "b": 14.468, "c": 5.83, "beta": 90.49}, "sites": [["Sr", "4b", 0, 0.1569, 0], ["Bi", "4b", -0.0013, 0.3187, 0.4971], ["N", "2a", 0.479, 0, 0.0293], ["N", "2a", 0.9817, 0, 0.5257], ["O", "2a", 0.0501, 0, 0.7326], ["O", "2a", 0.2827, 0, 0.1253], ["O", "4b", 0.0749, 0.4246, 0.9819], ["O", "4b", 0.2475, 0.2484, 0.7278], ["O", "4b", 0.2476, 0.2493, 0.2672], ["O", "4b", 0.4475, 0.4249, 0.4265]], "relaxed_in": "r²SCAN", "starting_structure": "a calculated one from the Alexandria database"}, "ground_state": {"method": "r²SCAN", "program": "dft", "energy_above_hull_meV_per_atom": 0, "magnetic_order": "none"}, "notes_on_the_results": {"notes": ["The longitudinal e is largest in size along (x, y, z) = (0.28, 0.00, 0.96), at +0.21 C/m². Of that, −0.11 comes from the electrons with the atoms held, and +0.32 from the atoms' shifts.", "A plate's most nearly longitudinal thickness vibration has a coupling k² of up to 0.6%, with the plate's normal along (x, y, z) = (0.35, 0.00, 0.94). Along it, the static permittivity with the cell held is 9.7, and the stiffness against stretching is 92 GPa. A shear thickness vibration's k² is up to 0.7%, with the normal along (x, y, z) = (0.80, 0.00, 0.59). Its motion is along (x, y, z) = (−0.42, 0.00, 0.91), with an e of 0.17 C/m² in size and a stiffness at zero field of 39.8 GPa. The static permittivity along that normal is 11.8.", "In a film that its substrate holds in the plane, the transverse coefficient e₃₁,f, which is the charge on its faces for a stretch in the plane, is up to 0.15 C/m² in size, with the film's normal along (x, y, z) = (−1.00, 0.00, 0.05). With that normal, e₃₁,f is −0.15 C/m² for a stretch along (x, y, z) = (0.05, 0.00, 1.00), against −0.05 for one across that. Of the −0.15, +0.02 comes from the electrons with the atoms held, and −0.17 from the atoms' shifts, to which the vibration at 78 cm⁻¹ (54% O, 28% Bi and 12% N, by kinetic energy) gives −0.17. The harvesting figure e₃₁,f²/ε is up to 0.19 GPa, with the normal along (x, y, z) = (−1.00, 0.00, 0.05), where the film's relative permittivity is 13.0.", "In size, the largest longitudinal d is 2.2 pC/N, along (x, y, z) = (0.40, 0.00, 0.92). The largest voltage coefficient g of a plate with electrodes on its faces, which is d over the free crystal's permittivity, both along its normal, is 24.8 mV m/N, along (x, y, z) = (0.33, 0.00, 0.94). The largest shear coefficient of any cut is 4.2 pC/N in size, with the field along (x, y, z) = (0.88, 0.00, 0.47), and the shear in a plane that contains the field. The hydrostatic coefficient, which is the polarisation that an equal pressure on all sides gives, is 2.3 pC/N in size.", "Without the outer atoms of its molecular groups or complex anions, the crystal is within 0.2 Å of having an inversion centre. So the effect rests on the orientation that those have here.", "The remaining notes are on the crystal's structure and ground state.", "Learned potentials relaxed some other structures of this formula and put them higher, and DFT didn't calculate them, so one may still be lower.", "Without spin–orbit coupling, a wide gap in r²SCAN of an oxide of Bi is typically within about 10% of the measured edge of absorption."]}, "run_times": {"this_property": ["r²SCAN DFPT Γ-point phonons, permittivity and Born charges with their ground state (16 atoms, 72 k-points, further k-points of its own for the field's response): 75 s on 16 vCPUs (Intel Xeon).", "r²SCAN single point with Berry-phase polarisation, 5 runs (16 atoms, 5×5×5 k-mesh): 33 to 34 s each on 4 vCPUs (Intel Xeon), summing to 2.8 min.", "r²SCAN single point with Berry-phase polarisation, 4 runs (16 atoms, 5×5×5 k-mesh): 9 to 15 s each on 16 vCPUs (Intel Xeon), summing to 53 s.", "Together these used 45 vCPU-minutes."]}}